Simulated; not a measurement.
{"fragment": "cyclo[CH2CH2CH2CHCH]", "formula": "C5H8", "face": "CoSi₂(111)", "about": "Part of a network of reactions for the thermal atomic layer deposition of CoSi2 on itself. The slab was cut from the crystal at rev-vdW-DF2's lattice (a = 5.349 Å), and is 10.7 Å thick, with its lowest 50% of atoms held and Si outermost. In rev-vdW-DF2 it had the lowest surface energy of 18 endings of 9 low-index faces that aren't polar, each in its smallest cell, at chemical potentials midway between those of the film's equilibria with its two neighbouring solids. In rev-vdW-DF2's tests of this slab with Cl, CO and an adatom, a finer k-mesh than the energies' moved an energy of adsorption by up to 0.02 eV (1.6%), a wider cell (where the site was the same) by 0.01 eV (1.2%), and more held layers by 0.09 eV (7.5%), where the percentages are of those energies' mean size.", "method": "Plane-wave PAW DFT. rev-vdW-DF2 made the structures and vibrations, from starts that learned potentials proposed, and r²SCAN+rVV10, optB88-vdW and RPBE are single points on those structures. optB88-vdW is close kin to rev-vdW-DF2, so their agreement shows little, and RPBE has no dispersion, so it binds large fragments too weakly. A star marks what is adsorbed. Each fragment is alone in its cell on a clean face, where a film that grows is crowded and rough. Energies are electronic, with no zero-point energy unless they say so. The slab is Co36Si72, with its lowest 54 atoms held, in a cell of 1.12 nm² by 27.5 Å, with a dipole correction. Its k-mesh is 2×2 shifted for structures and 3×3 shifted for energies, which are extrapolated from a Gaussian smearing of 0.2 eV. Each energy had a search for lower electronic states. rev-vdW-DF2's also tested for a magnet, and the other methods have spin only where it found one. Free molecules and solids were relaxed in rev-vdW-DF2 too, in cells and meshes of their own, and each method has one cutoff for them and the slab. Atoms count as bonded within 1.22 times the sum of their covalent radii plus 0.1 Å, and hollows of different stacking aren't told apart. Wavenumbers are with the slab held still, so by the reduced mass the stretch of a bond to one of its atoms is too low, by up to about half where that atom is much the lighter.", "search": "The learned potential PET-MAD relaxed 112 starts, which were made by docking it at random sites. It then tried 96 changes to the lowest. Another learned potential relaxed 144 more starts. DFT relaxed 5 of the proposed structures.", "known_errors": ["Against 9 binding energies of H, O and small molecules on Ru, Rh and Ir, derived from measurements, the mean absolute error was 0.33 eV (29% of the mean size) in rev-vdW-DF2, 0.49 (43%) in r²SCAN+rVV10, 0.33 (29%) in optB88-vdW and 0.29 (25%) in RPBE. In rev-vdW-DF2, all of them were too strong. RPBE's error is mostly that of NH₃ and two alkanes, which it binds too weakly or not at all. In rev-vdW-DF2, 7 differences between them of over 0.2 eV (0.61 on average) were 25% off, and 100% had the right sign. So rev-vdW-DF2 missed our pass mark (0.2 eV and 25%, with differences under 50% off and 85% right in sign). Trends between faces are barely tested. No measured case had a halogen, a precursor or a large ligand, or was on Mo or a compound.", "A random 75 early fragments were searched again, about three times as hard and from another seed. In rev-vdW-DF2 that found a state over 0.1 eV lower (3% of a mean formation energy) in 6 of them, by at most 0.8 eV. The larger ones among them had had about 50 to 65 starts on PET-MAD, where later ones have 112."], "first_starts_that_became_something_else_on_PET-MAD": {"cyclo[CCH2CH2CH2CH]* + H*": 1}, "adsorption_energy_eV": {"reaction": "cyclo[CH2CH2CH2CHCH](g) → cyclo[CH2CH2CH2CHCH]*", "rev-vdW-DF2": -0.77, "r²SCAN+rVV10": -1.06, "optB88-vdW": -0.75, "RPBE": 0.24, "range": "1.30 eV, 184% of their mean size (0.31 eV without RPBE)", "signs": "differ, but only by RPBE's"}, "formation_energy_eV": {"reaction": "5 CH4(g) → cyclo[CH2CH2CH2CHCH]* + 6 H2(g)", "rev-vdW-DF2": 4.04, "r²SCAN+rVV10": 4.36, "optB88-vdW": 4.05, "RPBE": 5.61, "range": "1.57 eV, 35% of their mean size (0.32 eV without RPBE)", "signs": "agree"}, "desorption": {"about": "Whole, by detailed balance with an ideal gas, assuming that every collision sticks with no barrier, on 15 sites a nm². It may react sooner. The adsorbate's atoms vibrate harmonically on a rigid slab, with imaginary modes and those under 50 cm⁻¹ raised to that, which understates the entropy of what is loosely bound.", "°C": [200, 300, 400], "rev-vdW-DF2_zero_point_change_on_adsorbing_eV": 0.03, "free_energy_of_adsorption_at_10_Pa_eV": {"rev-vdW-DF2": [0.61, 0.89, 1.16], "r²SCAN+rVV10": [0.32, 0.6, 0.87], "optB88-vdW": [0.63, 0.91, 1.18]}, "log10_rate_constant_per_s": {"rev-vdW-DF2": [10.5, 11.8, 12.6], "r²SCAN+rVV10": [7.4, 9.2, 10.5], "optB88-vdW": [10.7, 11.9, 12.8], "range": [3.3, 2.7, 2.3]}, "unbound_at_this_structure_or_too_weakly_bound_for_a_rate_in": ["RPBE"]}, "in_rev-vdW-DF2": {"bonded": "C to 1 Si (×2)", "bonds_to_the_slab_Å": {"C1–Si(s)": [1.98], "C3–Si(s)": [1.98]}, "own_bonds_Å": {"C1–C3": 1.6, "C3–C5": 1.55, "C5–C8": 1.53, "C1–C11": 1.55, "C8–C11": 1.53}, "bader_charge_e": -1.04, "bader_charges_e": {"C1": -0.58, "C3": -0.58, "C5": 0.04, "C8": 0.04, "C11": 0.04}, "work_function_eV": {"clean": 5.15, "with_it": 4.51}, "largest_move_of_a_slab_atom_Å": 0.11, "wavenumbers_cm-1": "65 84 148 163 185 259 388 515 568 665 769 840 856 878 900 952 980 993 1043 1066 1124 1165 1192 1236 1243 1271 1288 1289 1427 1433 1444 2911 2924 2928 2931 2939 2988 2991 2997", "poses_and_their_eV_above_it_on_the_structures_mesh": [["C to 1 Si (×2)", 0.0], ["C to 1 Co and 1 Si (×2)", 0.07], ["C to 1 Co and 1 Si (×2)", 0.09], ["C to 1 Co and 1 Si; C to 1 Si", 0.16]], "structure_Å": "C1 0.00 0.00 1.65; H2 0.71 -0.80 1.93; C3 0.80 1.38 1.65; H4 1.85 1.16 1.92; C5 0.15 2.22 2.78; H6 -0.68 2.83 2.39; H7 0.88 2.90 3.24; C8 -0.42 1.17 3.74; H9 0.39 0.69 4.32; H10 -1.15 1.59 4.44; C11 -1.05 0.16 2.78; H12 -1.99 0.57 2.38; H13 -1.29 -0.82 3.24; Si(s) -0.91 -0.72 0.04; Si(s) 0.96 2.52 0.04"}, "run_times": ["a search for a fragment's poses with the learned potential PET-MAD (121 atoms): 643 s on 16 vCPUs (AMD EPYC).", "relaxations with a learned potential, and not DFT (121 atoms): 21 s on one shared H100.", "rev-vdW-DF2 relaxation of a slab, 6 runs (108 to 121 atoms): 32 to 167 s each on 16 vCPUs (AMD EPYC).", "rev-vdW-DF2 single point on a slab, with a search for lower electronic states, 4 runs (108 to 121 atoms): 19 to 319 s each on 16 vCPUs (AMD EPYC).", "r²SCAN+rVV10 single point on a slab, with a search for lower electronic states, 2 runs (108 to 121 atoms): 115 to 325 s each on 16 vCPUs (AMD EPYC).", "optB88-vdW single point on a slab, with a search for lower electronic states, 2 runs (108 to 121 atoms): 45 to 67 s each on 16 vCPUs (AMD EPYC).", "RPBE single point on a slab, with a search for lower electronic states, 2 runs (108 to 121 atoms): 34 to 55 s each on 16 vCPUs (AMD EPYC).", "rev-vdW-DF2 force constants of an adsorbate by finite differences in the DFT code, 3 runs (121 atoms): 409 to 771 s each on 16 vCPUs (AMD EPYC)."]}